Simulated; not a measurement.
{"formula": "Mg3Ta6O11", "space_group": "P-3m1", "property": "dielectric response", "method": {"name": "r²SCAN perturbation theory, at 0 K", "program": "dft"}, "notes": ["In our tests on crystals that have gaps under 1.5 eV and no Pb or Bi, the electronic permittivity was up to 40% off.", "The indices and the reflectance, at normal incidence, hold well below the gap and above the vibrations, and the polarisability is by Clausius and Mossotti's relation. A single permittivity is a mean over directions, and the single index and the reflectance follow from the mean electronic permittivity. The principal indices are listed lowest first, and the birefringence is their spread.", "Tensors have x along a and y in the plane of a and b, and a Born tensor is that of the atom at its site's listed position, with a row for each direction of the field. An element's sites are numbered in the structure's order.", "The listed frequencies are harmonic, at Γ and transverse, with each degenerate set given once. Stability away from Γ wasn't calculated.", "The values leave out spin–orbit coupling.", "The remaining notes are on the crystal's structure and ground state.", "With spin–orbit coupling a gap in r²SCAN is usually too narrow, so it needn't be nearer the real one than the gap without."], "caution": "Some of these results are doubtful; see the notes after them.", "structure": {"cell": {"a": 6.043, "c": 7.466}, "sites": [["Mg", "1a", 0, 0, 0], ["Mg", "2d", "1/3", "2/3", 0.0744], ["Ta", "6i", 0.1532, 0.8468, 0.6519], ["O", "2d", "1/3", "2/3", 0.8091], ["O", "3f", 0.5, 0, 0.5], ["O", "6i", 0.1563, 0.8437, 0.1725]], "relaxed_in": "r²SCAN", "starting_structure": "a guess, made by putting other elements into another crystal's structure, and relaxing or resizing it with learned potentials"}, "values": {"static_permittivity": 11.9, "electronic_permittivity": 6.27, "ionic_permittivity": 5.59, "refractive_index": 2.5, "principal_refractive_indices": [2.197, 2.644, 2.644], "birefringence": 0.447, "reflectance_below_the_gap": 0.184, "electronic_polarisability_Å3_per_formula_unit": 35.9, "static_permittivity_tensor": [[12.9, 0, 0], [0, 12.9, 0], [0, 0, 9.85]], "electronic_permittivity_tensor": [[6.99, 0, 0], [0, 6.99, 0], [0, 0, 4.83]], "born_charges_e": [{"site": "Mg1", "mean": 2.09, "tensor": [[1.17, 0, 0], [0, 1.17, 0], [0, 0, 3.93]]}, {"site": "Mg2", "mean": 2.63, "tensor": [[2.32, 0, 0], [0, 2.32, 0], [0, 0, 3.24]]}, {"site": "Ta", "mean": 2.89, "tensor": [[3.67, -0.67, 0], [-0.67, 2.9, 0], [0.01, 0, 2.1]]}, {"site": "O1", "mean": -2.74, "tensor": [[-2.92, 0, 0], [0, -2.92, 0], [0, 0, -2.38]]}, {"site": "O2", "mean": -2.44, "tensor": [[-5.35, 0, 0], [0, -1.12, 0.44], [0, 0.33, -0.84]]}, {"site": "O3", "mean": -1.98, "tensor": [[-1.78, 0.2, 0.63], [0.2, -1.55, -0.36], [0.55, -0.32, -2.61]]}], "infrared_active_frequencies_cm-1": [169, 210, 224, 236, 275, 296, 347, 353, 376, 390, 404, 435, 438, 479, 495, 550, 585, 610, 630], "permittivity_that_each_adds": [0.01, 0.0, 0.01, 0.01, 0.34, 0.26, 0.0, 0.03, 1.83, 0.01, 0.17, 0.92, 0.09, 0.23, 0.0, 0.21, 0.42, 0.78, 0.25], "other_optical_frequencies_cm-1": [116, 124, 152, 173, 223, 228, 270, 297, 310, 360, 381, 403, 406, 472, 487, 538, 558, 597, 699], "highest_polar_longitudinal_frequency_cm-1": 726}, "ground_state": {"method": "r²SCAN", "program": "dft", "energy_above_hull_meV_per_atom": 6, "magnetic_order": "none"}, "notes_on_the_results": {"notes": ["The k-mesh may be coarse for the vibrations. It wasn't refined further, since a small error in their forces would change the static permittivity by under 4%.", "The least direct gap is only 1.10 eV in r²SCAN, whose gaps are usually too narrow, so the electronic permittivity and the figures that follow from it may be too large. In our tests r²SCAN's ε∞ was 7% above measurement in GaAs, but 29% in Cu₂O, whose band edge has d states.", "Of the 5.59 that the ions add to the mean permittivity, 1.83 comes from the vibration at 376 cm⁻¹ (kinetic energy 93% O), 0.92 from that at 435 cm⁻¹ (59% O and 40% Mg) and 0.78 from that at 610 cm⁻¹ (94% O). The lowest vibration that adds 0.1 or more is at 275 cm⁻¹ (96% O), and adds 0.34. The polar vibrations' mean frequency, weighted by what each adds and taken over inverse squares, is 411 cm⁻¹.", "The lowest optical vibration's kinetic energy is 97% Ta, and the highest one's 95% O.", "The structure's symmetry forbids piezoelectricity.", "The remaining notes are on the crystal's structure and ground state.", "At its size, the gap in r²SCAN is typically 20 to 40% too narrow, by our tests, and can be under half the real one."], "on_the_method": {"known_error": "In our tests against measurements, in r²SCAN, electronic permittivities over 5, in transition metals' compounds, were typically 16% too high (12 crystals), and static ones under 20 in those compounds were 13% off (10, mostly measured at room temperature)."}}, "run_times": {"this_property": ["r²SCAN DFPT Γ-point phonons, permittivity and Born charges with their ground state (20 atoms, 5×5×5 k-mesh, further k-points of its own for the field's response): 62 s on 16 vCPUs (AMD EPYC)."]}}